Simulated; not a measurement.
{"formula": "LuAl2", "space_group": "Fd-3m", "property": "relaxed structure and ground state", "method": {"name": "vdW-DF3-opt2", "program": "VASP 6.6.1", "in_general": "The crystal is relaxed with density functional theory in VASP, a plane-wave PAW code, using vdW-DF3-opt2, a nonlocal van der Waals functional, with spin. DFT starts from a learned potential's guess (PET-MAD or PET-OMat) where that lies near the starting structure, and from the starting structure too where the guess goes far. A few collinear magnetic orders are tried wherever a moment survives, and the relaxation keeps the starting symmetry unless such an order lowers it. All this is at 0 K, for perfectly ordered crystals, without zero-point energy, spin–orbit coupling or a Hubbard U. VASP gives the energies, forces and stresses, and our own optimiser moves the atoms and the cell, with the stress corrected for the finite cutoff."}, "structure": {"origin_choice": 2, "cell": {"a": 7.699}, "sites": [["Lu", "8a", 0.125, 0.125, 0.125], ["Al", "16d", 0.5, 0.5, 0.5]], "relaxed_in": "vdW-DF3-opt2", "starting_structure": "a calculated one from the Materials Project", "before_relaxation": {"space_group": "Fd-3m", "origin_choice": 2, "cell": {"a": 7.712}, "sites": [["Lu", "8a", 0.125, 0.125, 0.125], ["Al", "16d", 0.5, 0.5, 0.5]]}}, "values": {"volume_Å3_per_atom": 19.01, "density_g_per_cm3": 6.66, "formation_energy_eV_per_atom": -0.488, "band_gap_eV": 0.0, "magnetic_order": "none"}, "notes_on_the_results": {"notes": ["Relaxed LuAl₂: space group Fd-3m, 6 atoms in the primitive cell, 19.01 Å³ per atom, 6.66 g/cm³", "Neighbours: Lu has 12 Al at 3.19 Å and 4 Lu at 3.33 Å. Al has 6 Al at 2.72 Å and 6 Lu at 3.19 Å [icosahedron].", "Formation energy: −0.488 eV per atom, from hcp Lu (space group P6_3/mmc) and fcc Al (space group Fm-3m).", "Magnetism: no moments. No lower state came from starting with parallel spins.", "Band gap (vdW-DF3-opt2): none, so it is a metal. The density of states at the Fermi level, averaged over about 0.1 eV, is 0.64 per eV per atom."]}, "run_times": {"this_calculation": ["VASP, vdW-DF3-opt2 single point, 4 runs (6 atoms): from 21 s (6×6×6 k-mesh, light settings) to 33 s (6×6×6 k-mesh, spin-polarised, light settings) on 16 vCPUs, summing to 98 s.", "The learned potential PET-OMat, finite-difference Hessian to precondition DFT's relaxation (6 atoms): 11 s on 4 vCPUs (AMD EPYC).", "VASP, vdW-DF3-opt2 relaxation (6 atoms, 6×6×6 k-mesh, 3 steps): 71 s on 16 vCPUs (Intel Xeon).", "VASP, vdW-DF3-opt2 single point with band energies (6 atoms, 7×7×7 k-mesh, bands at 45 k-points): 43 s on 16 vCPUs (Intel Xeon).", "Together these used 57 vCPU-minutes."]}}